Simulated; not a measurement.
{"material": "amorphous Sb₅₀Ge₁₇Se₃₃", "nominal_atomic_percent": {"Ge": 17.0, "Sb": 50.0, "Se": 33.0}, "how_its_cells_were_made": "A learned potential (a NEP) cooled 6 melts of about 100 atoms (starting temperature 1200 K) at 0.7 K/ps, under 0.3 GPa, and another, PET-MAD, annealed them. VASP, in r²SCAN+rVV10 without spin, then relaxed each glass's atoms and volume at 0 K. The melts were cooled under a load, which was chosen to bring six trial glasses near their measured densities. So fast a quench leaves more disorder than a real glass has, and the composition may really crystallise or unmix.", "cell": "Number 1 of 6. One cell's values scatter about the glass's.", "atoms_in_the_cell": {"Ge": 17, "Sb": 50, "Se": 33}, "structure": {"method": "A learned potential's quench, last relaxed in r²SCAN+rVV10 by our DFT code.", "cubic_cell_side_angstrom": 14.424, "positions_angstrom": {"Ge": [[4.4, 9.72, 13.95], [7.37, 9.92, 1.99], [7.17, 2.76, 10.02], [13.77, 7.19, 5.11], [12.07, 9.03, 11.22], [5.44, 6.73, 1.66], [6.67, 6.34, 8.27], [7.3, 5.67, 2.9], [14.0, 13.92, 8.65], [0.56, 10.92, 12.74], [8.7, 4.3, 1.35], [3.38, 13.94, 9.36], [13.2, 14.23, 12.9], [2.81, 1.86, 3.88], [5.0, 2.98, 1.63], [5.29, 0.48, 6.28], [4.8, 2.97, 10.75]], "Sb": [[8.88, 11.34, 10.13], [13.7, 11.32, 3.09], [10.16, 13.75, 1.39], [10.91, 13.04, 11.4], [8.36, 2.04, 2.8], [2.6, 2.09, 9.01], [6.18, 9.25, 4.34], [5.92, 9.34, 10.07], [10.05, 9.48, 2.03], [10.16, 7.41, 0.01], [6.16, 3.55, 4.05], [10.43, 12.7, 4.06], [1.36, 8.03, 10.89], [4.41, 5.55, 11.39], [10.7, 5.28, 5.55], [13.41, 1.46, 3.15], [1.59, 9.66, 7.67], [7.34, 0.06, 9.83], [6.64, 8.37, 14.35], [7.39, 3.87, 7.57], [12.99, 13.63, 1.41], [13.61, 4.3, 13.74], [1.52, 5.44, 2.33], [11.72, 0.59, 5.37], [13.98, 5.92, 10.1], [12.92, 7.94, 13.55], [9.93, 4.94, 8.29], [6.76, 12.43, 1.06], [6.53, 1.51, 14.39], [2.84, 6.19, 9.12], [11.17, 13.7, 8.52], [2.03, 12.12, 6.18], [10.75, 2.91, 3.95], [9.38, 3.17, 11.52], [8.81, 0.44, 12.28], [4.18, 1.33, 12.75], [4.6, 7.99, 7.8], [10.32, 11.35, 14.12], [13.12, 10.12, 7.56], [6.98, 6.77, 10.93], [5.09, 13.45, 11.34], [13.1, 2.91, 9.04], [0.29, 1.53, 7.04], [7.44, 4.09, 13.42], [1.81, 12.69, 2.41], [2.05, 6.39, 13.18], [2.11, 4.35, 5.04], [3.32, 7.63, 3.01], [8.52, 7.59, 4.43], [7.6, 12.93, 4.5]], "Se": [[1.1, 0.14, 4.29], [14.03, 0.97, 10.6], [7.68, 0.45, 6.22], [7.4, 10.83, 6.01], [8.47, 7.58, 7.27], [13.23, 10.48, 0.1], [3.85, 9.83, 11.59], [4.64, 0.27, 4.01], [7.76, 11.69, 13.24], [10.92, 5.27, 1.38], [13.24, 11.04, 10.82], [1.46, 12.44, 9.35], [4.33, 2.52, 7.07], [12.09, 5.54, 11.92], [2.82, 1.9, 1.51], [12.43, 2.02, 13.83], [9.68, 9.18, 11.39], [1.06, 13.32, 13.0], [12.08, 8.76, 5.57], [12.25, 7.84, 9.13], [10.69, 2.32, 8.32], [4.29, 5.71, 5.02], [4.73, 12.98, 7.6], [13.24, 5.03, 6.05], [3.03, 11.08, 4.01], [13.83, 6.96, 2.76], [10.22, 11.37, 7.89], [13.74, 12.21, 5.64], [1.12, 4.02, 11.96], [4.31, 11.98, 0.36], [4.37, 4.96, 0.43], [2.44, 8.79, 0.5], [1.51, 7.66, 5.95]]}}, "density": {"method": "The volume that VASP's r²SCAN+rVV10 gave after the learned potential's quench.", "known_error": "It was about 4% under the measured density in 32 chalcogenide glasses and films.", "g_per_cm3": 5.49}, "thermal_conductivity": {"method": "Calculated by the harmonic theory of Allen and Feldman, in r²SCAN+rVV10 without spin, by our plane-wave PAW DFT code. That relaxed the cell's atoms again at its volume, to 0.003 eV/Å, and found its force constants by perturbation theory, at 300 eV and Γ. They were interpolated to 4×4×4 wavevectors. The long-ranged forces of the Born charges are left out in this cell, where the filled and empty levels at that k-point, which may be a defect's, lie within 0.5 eV, and the levels there are smeared by 0.05 eV. A mode's diffusivity sums its couplings to the others by the heat flux, and we gave that sum's delta function a Gaussian's standard deviation of 0.35 meV, which is four spacings of the lower half of the modes. The modes have Bose–Einstein statistics, and the structure is frozen at every temperature. Anharmonicity, the long free paths of sound waves, any electrons' heat and a film's interfaces are left out.", "known_error": "It usually reads low, and it failed its check on changes. For about 35 chalcogenide glasses and films at room temperature, it gave a median of about 0.75 of the measured value, and 0.6 to 1.15 for eight in ten. Most bulk selenides read about 0.7, as did Ge₂Sb₂Te₅, the best-measured film, while one laboratory's films and two Te-rich glasses mostly read high. It followed the changes among bulk Ge–Ga–Se glasses, but among like tellurides it did worse than assuming none. Other temperatures are unchecked, and many such glasses soften or crystallise below 600 K.", "cautions": ["Some of these results are doubtful; see the notes after them."], "at_300_k_w_per_m_k": 0.154, "along_x_y_and_z_at_300_k_w_per_m_k": [0.148, 0.162, 0.152], "by_temperature_w_per_m_k": {"100 K": 0.143, "150 K": 0.15, "200 K": 0.152, "250 K": 0.153, "300 K": 0.154, "400 K": 0.155, "500 K": 0.155, "600 K": 0.155}, "notes_on_the_results": {"cautions": ["In this cell, some interpolated modes away from Γ are imaginary, and are left out."]}}, "run_times": ["r²SCAN+rVV10 relaxation, perturbation theory and Allen–Feldman sums in our DFT code (100 atoms): 1,024 s on 16 vCPUs (AMD EPYC)."]}